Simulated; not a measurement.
{"film": "organosilicate glass (SiCOH) with one methyl group to three Si", "gas": "Kr", "method": "Plane-wave PAW DFT in VASP 6.6.1, at Γ, in fixed periodic cells with one neutral molecule or atom of the gas. The learned potential PET-MAD-S 1.6, with D3, proposed the sites and paths, and chose the optimiser's steps. Any structure here was then relaxed on r²SCAN+rVV10's own forces, with a cutoff of 400 eV and VASP's standard PAW datasets for most non-metals. Those settings also gave the vibrations, and leave multiple bonds such as N₂'s about 1% too long. Energies are single points at those structures, with more accurate datasets and a cutoff of 600 eV, in r²SCAN+rVV10, rev-vdW-DF2, PBE0-D3(BJ) and r²SCAN. The last lacks long-range dispersion, and any of them may prefer another site or path than the first's. Spin is assumed to be absent. Energies have no zero-point or thermal term, unless they say so.", "cells": "The film is modelled by 5 periodic cells, with no surface, which were chosen from 12 for a low energy and a wide gap. Each was built from chosen groups, with no dangling bond, by Wooten, Winer and Weaire's bond switching on our own rough springs, at a chosen 1.72 g/cm³, so its chemistry is assumed, and a deposited film has more defects. The learned potential PET-MAD-S 1.6 then relaxed each, with or without a brief anneal, and kept whichever of 60 or more local disturbances lowered it, and r²SCAN+rVV10 relaxed it to zero stress. This case tried 5 of them, with their atoms relaxed again in VASP.", "check_against_measurements": "This case has no verdict of its own. r²SCAN+rVV10's medians, with zero-point energy, were compared with measurements by marks that were set beforehand. Plain, melt-quenched amorphous SiO₂ passes, against silica glass. For He, Ne, H₂, O₂, Ar and N₂ the barriers to diffusion are off by 0.11 eV (14%) on average, and the permeabilities, at 200 to 1,000 °C, by a factor of 5. With Kr too, the permeabilities' activation energies are off by 0.16 eV (19%). Ar's barriers are too high, and O₂'s and N₂'s too low. SiO₂ of ordinary density that was built by bond switching is too open: its permeabilities are about 30 times too high, and their activation energies just miss their mark of 25%. A looser set of four barriers to diffusion, whose real films may differ from these cells, is off by 44%, and misses its mark of 35%. He's in amorphous ZrSiO₄ is within 1%, and water's is too low by under 10% in SiO₂ and by about a quarter in porous SiCOH, but H₂'s in hydrogenated carbon is six times too high. Against membranes that probably have pores or defects, with no mark, the activation energies of He and H₂ in SiC:H are six to eight times too high, and in the most methylated SiCOH, He's is about 20% too high and CO₂'s a third of the measured one. So a deposited film may pass a gas far more easily than these cells do.", "known_errors": "These are of the barrier to permeation in r²SCAN+rVV10, with percentages of the values' mean size. A case's cells scatter by 0.42 eV (37%) on average, as a standard deviation, so a median of five is itself rough. In cells of 22 films, nearly all of light elements, eight k-points or single points in a second code (our DFT code) each moved it by under 0.01 eV (under 1%) on average. Relaxing at the final settings moved it by 0.02 eV (1%), mostly through one cell that fell by a fifth. In the learned potential, eight copies of the cell with one molecule lowered it by 0.04 eV (3%) on average, and by up to 0.12 eV, in the 20 that converged. A harder search from another seed gave the same value, to 0.03 eV, in 24 of 28 cells, a lower one in two, a higher one in one, and no path in one. ", "film_alone": {"atoms_in_a_cell": {"Si": 30, "C": 10, "O": 55, "H": 30}, "density_g_per_cm3": 1.81, "median_gap_at_Γ_eV": {"r²SCAN+rVV10": 6.2, "rev-vdW-DF2": 5.37, "PBE0-D3(BJ)": 8.0, "r²SCAN": 6.34}}, "definitions": "A cell's path is the lowest that was found on which the gas can go on without end, in any one direction, through the periodic film. A window is a narrow place between two voids, and a top is a maximum of the energy along a path. The barrier to permeation is the highest top's energy minus the free gas's, and is negative where the whole path lies below that. The barrier to diffusion is that top's energy minus the cell's lowest site's, for a gas that has come to equilibrium among the sites. The gas has to stay whole, with no new covalent bond, though it may bind to a metal's ion, and H₂O, NH₃, HF and H₂ to any cation. Nothing here includes pinholes, cracks, grain boundaries, pores wider than a cell or transport after a reaction, any of which can carry far more in a real film. The potential searched the windows, dropping any hop in which the gas reacts, and it alone shows that a path joins up. DFT converged those of its tops that could be the highest, and their rivals, and then relaxed to both sides of the highest. A ring is a loop of the film's bonds at that top. The gas is followed in straight lines from the top to the minima on both sides, and may cross the smallest ring well before or after the top, which counts only if that ring is still whole. A larger ring is also named if one was found around the gas at the top. A top's lowest vibration is taken for the one along the path, and is left out. The gas's vibrations are harmonic, with the film held. One whose force constant is negative or under 0.05 eV/Å² is listed as soft, and is raised to that wherever it's used. The film's strain energy is that of its atoms as they stand, with the gas taken away, minus the relaxed film's. Two of the film's atoms count as bonded up to 0.33 Å beyond their covalent radii's sum, but not a metal to a metal, Si or Ge, nor two cations that only share an edge. A bond is listed as broken or made only if their distance also changes by more than 0.5 Å.", "cells_with_a_value": 5, "median_barrier_to_permeation_eV": {"r²SCAN+rVV10": 0.63, "rev-vdW-DF2": 0.72, "PBE0-D3(BJ)": 0.71, "r²SCAN": 0.9}, "methods_with_dispersion_agree_on_that": {"on_the_sign": true, "spread_eV": 0.09, "as_a_percent_of_r²SCAN+rVV10's": 14}, "median_barrier_to_diffusion_eV": {"r²SCAN+rVV10": 0.94, "rev-vdW-DF2": 1.01, "PBE0-D3(BJ)": 1.03, "r²SCAN": 1.0}, "r²SCAN+rVV10's_medians_with_the_gas's_zero-point_energy_eV": {"permeation": 0.65, "diffusion": 0.95}, "rough_permeability": {"about": "By transition-state theory at each cell's highest top alone: (kT/h) × (q_top/q_gas) × exp(−E/kT) × L²/(3V) ÷ RT. E is the barrier to permeation with no zero-point energy, L the path's repeat and V the cell's volume. q_top is the partition function of the gas's vibrations there, less the lowest, and q_gas the free ideal gas's in a unit volume, both from the bottoms of their wells. Every method takes r²SCAN+rVV10's vibrations. For a dilute gas, the flux through a film is this times the difference in pressure, divided by the thickness. It leaves out other paths and tops, tunnelling, the film's own motion and any change in the film on heating. It's therefore uncertain by a power of ten at best, and by many where the barrier is high, the film is cold or the cells differ.", "median_log10_of_mol_per_m_s_Pa": {"25 °C": {"r²SCAN+rVV10": -24.8, "rev-vdW-DF2": -26.4, "PBE0-D3(BJ)": -26.0, "r²SCAN": -29.4}, "200 °C": {"r²SCAN+rVV10": -20.7, "rev-vdW-DF2": -21.8, "PBE0-D3(BJ)": -21.5, "r²SCAN": -23.6}, "400 °C": {"r²SCAN+rVV10": -18.7, "rev-vdW-DF2": -19.4, "PBE0-D3(BJ)": -19.2, "r²SCAN": -20.7}}, "r²SCAN+rVV10's_in_each_cell": {"25 °C": [-22.7, -15.7, -27.0, -24.8, -27.4], "200 °C": [-19.4, -15.0, -22.2, -20.7, -22.5], "400 °C": [-17.8, -14.6, -19.7, -18.7, -20.0]}}, "by_cell": {"cell 1": {"search": "The potential tried 74 windows and relaxed 37 hops among 33 sites, in 19,237 force calls. The path repeats after 12.1 Å. DFT was run at 3 of its 5 tops, and at 3 of rival paths.", "highest_top": {"energy_above_the_free_gas_eV": {"r²SCAN+rVV10": 0.51, "rev-vdW-DF2": 0.48, "PBE0-D3(BJ)": 0.55, "r²SCAN": 0.73}, "r²SCAN+rVV10": {"it_is": "a converged saddle", "zero-point_energy_above_the_free_gas's_eV": 0.01, "gas's_wavenumbers_per_cm": [50, 110], "nearest_contacts_Å": "Kr···H 2.66, Kr···H 2.93, Kr···H 3.01, Kr···O 3.06, Kr···H 3.17, Kr···C 3.20", "gas's_Bader_charge": 0.01, "from_its_centre_to_the_untouched_film's_nearest_atom_Å": 1.07, "film's_largest_move_Å": "H 1.90", "film's_strain_energy_eV": 0.6, "film's_bonds_changed": "none", "film's_atoms_within_4_Å_of_that_centre": "H -0.68 -2.35 1.04; H -0.28 2.70 -1.09; H 1.09 2.81 0.04; O 2.13 0.63 -2.10; H -2.35 -2.07 0.52; C -1.72 -2.33 1.37; H 1.54 -2.62 1.07; C 0.76 3.00 -0.98; O -2.07 0.35 2.51; H -1.39 3.09 1.13; Si 1.86 2.24 -2.25; Si -2.02 -1.25 2.81; O 0.66 -1.11 -3.48; H 0.83 -3.42 -1.44; O 1.56 -0.84 3.39; Si 2.16 -0.57 -3.20; H -0.44 2.88 2.61; O 2.85 1.28 2.44; O -2.70 0.37 -2.92"}}, "barrier_to_diffusion_eV": {"r²SCAN+rVV10": 0.73, "rev-vdW-DF2": 0.68, "PBE0-D3(BJ)": 0.78, "r²SCAN": 0.77}, "the_step_across_that_top_in_r²SCAN+rVV10": {"gas's_move_Å": 4.4, "film's_largest_move_Å": 1.4, "smallest_ring_found_that_the_gas_passes_through": "Si₁₂O₁₂", "top_above_the_minima_on_its_two_sides,_at_the_relaxations'_settings_eV": [0.14, 0.47]}}, "cell 2": {"search": "The potential tried 71 windows and relaxed 16 hops among 31 sites, in 9,874 force calls. The path repeats after 12.1 Å. DFT was run at 6 of its 6 tops, and at 4 of rival paths.", "highest_top": {"energy_above_the_free_gas_eV": {"r²SCAN+rVV10": 0.1, "rev-vdW-DF2": 0.14, "PBE0-D3(BJ)": 0.11, "r²SCAN": 0.29}, "r²SCAN+rVV10": {"it_is": "a converged saddle", "zero-point_energy_above_the_free_gas's_eV": 0.01, "gas's_wavenumbers_per_cm": [40, 100], "nearest_contacts_Å": "Kr···H 2.78, Kr···H 2.84, Kr···H 3.02, Kr···H 3.15, Kr···H 3.15, Kr···H 3.16", "gas's_Bader_charge": 0.0, "from_its_centre_to_the_untouched_film's_nearest_atom_Å": 1.52, "film's_largest_move_Å": "H 1.50", "film's_strain_energy_eV": 0.21, "film's_bonds_changed": "none", "film's_atoms_within_4_Å_of_that_centre": "H -1.49 -1.88 1.40; H 1.93 1.29 -1.63; H 0.50 2.31 -1.89; H -1.26 2.87 -0.20; H -1.19 0.24 2.90; H 0.60 -1.50 -2.71; H -0.11 -1.90 2.52; C -0.82 -2.53 1.97; H -1.97 1.62 2.12; C 1.38 1.88 -2.37; H 1.05 1.20 -3.16; H 3.05 1.33 1.39; C -1.86 1.09 3.06; H -2.96 2.36 -0.12; O 1.63 -3.42 0.64; C -2.26 3.04 -0.62; Si 0.06 -3.77 0.93; H -2.23 2.80 -1.68"}}, "barrier_to_diffusion_eV": {"r²SCAN+rVV10": 0.36, "rev-vdW-DF2": 0.38, "PBE0-D3(BJ)": 0.36, "r²SCAN": 0.34}, "the_step_across_that_top_in_r²SCAN+rVV10": {"gas's_move_Å": 5.5, "film's_largest_move_Å": 0.3, "smallest_ring_found_that_the_gas_passes_through": "our search found none, but can miss a large one", "top_above_the_minima_on_its_two_sides,_at_the_relaxations'_settings_eV": [0.32, 0.37]}}, "cell 3": {"search": "The potential tried 74 windows and relaxed 25 hops among 36 sites, in 17,156 force calls. The path repeats after 11.7 Å. DFT was run at 3 of its 3 tops, and at 3 of rival paths.", "highest_top": {"energy_above_the_free_gas_eV": {"r²SCAN+rVV10": 0.75, "rev-vdW-DF2": 0.72, "PBE0-D3(BJ)": 0.79, "r²SCAN": 0.98}, "r²SCAN+rVV10": {"it_is": "a converged saddle", "zero-point_energy_above_the_free_gas's_eV": 0.01, "gas's_wavenumbers_per_cm": [60, 120], "nearest_contacts_Å": "Kr···H 2.73, Kr···H 2.77, Kr···H 2.84, Kr···H 2.89, Kr···H 2.95, Kr···C 3.13", "gas's_Bader_charge": 0.01, "from_its_centre_to_the_untouched_film's_nearest_atom_Å": 1.23, "film's_largest_move_Å": "H 2.28", "film's_strain_energy_eV": 0.78, "film's_bonds_changed": "none", "film's_atoms_within_4_Å_of_that_centre": "H 0.47 1.51 -2.23; H 1.30 2.29 -0.86; H -0.82 -2.71 0.19; H 1.66 2.00 1.26; H -0.48 -2.25 1.85; C -1.26 -2.61 1.18; C 0.79 2.46 -1.80; H -1.18 -1.14 -2.71; O 1.80 -0.88 2.58; O -2.57 -0.15 2.14; Si -2.74 -1.50 1.22; O -3.27 -0.94 -0.20; O 3.47 -0.51 0.61; Si 3.01 0.07 2.04; C 2.51 1.84 1.92; H -1.68 -2.65 -1.94; C -2.02 -1.83 -2.58; H -0.47 2.82 2.44; O 2.65 -2.71 -0.77"}}, "barrier_to_diffusion_eV": {"r²SCAN+rVV10": 1.03, "rev-vdW-DF2": 1.01, "PBE0-D3(BJ)": 1.08, "r²SCAN": 1.07}, "the_step_across_that_top_in_r²SCAN+rVV10": {"gas's_move_Å": 6.9, "film's_largest_move_Å": 2.5, "smallest_ring_found_that_the_gas_passes_through": "Si₁₂O₁₂", "top_above_the_minima_on_its_two_sides,_at_the_relaxations'_settings_eV": [0.16, 1.04]}}, "cell 4": {"search": "The potential tried 73 windows and relaxed 25 hops among 32 sites, in 18,661 force calls. The path repeats after 16.9 Å. DFT was run at 1 of its 5 tops, and at 2 of rival paths.", "highest_top": {"energy_above_the_free_gas_eV": {"r²SCAN+rVV10": 0.63, "rev-vdW-DF2": 0.73, "PBE0-D3(BJ)": 0.71, "r²SCAN": 0.9}, "r²SCAN+rVV10": {"it_is": "a converged saddle", "zero-point_energy_above_the_free_gas's_eV": 0.01, "gas's_wavenumbers_per_cm": [80, 120], "nearest_contacts_Å": "Kr···H 2.65, Kr···H 2.77, Kr···H 2.89, Kr···H 2.92, Kr···H 3.08, Kr···C 3.13", "gas's_Bader_charge": 0.01, "from_its_centre_to_the_untouched_film's_nearest_atom_Å": 1.58, "film's_largest_move_Å": "H 1.84", "film's_strain_energy_eV": 0.61, "film's_bonds_changed": "none", "film's_atoms_within_4_Å_of_that_centre": "H 0.28 -0.55 -2.57; H 1.90 -0.03 -2.02; H -2.10 1.59 1.19; H 1.78 -2.08 -1.02; H -1.37 2.76 0.07; C 1.23 -0.10 -2.87; O 0.14 1.11 2.98; O -1.36 -1.02 2.70; C -1.56 2.54 1.12; O -0.63 -2.96 1.04; Si -0.03 2.50 2.15; O 1.38 2.75 1.38; H 0.45 -2.89 -1.87; C 1.26 -3.03 -1.16; Si -1.83 -2.32 1.88; O -2.99 -1.87 0.86; H 2.41 2.36 -1.48; Si -0.42 -0.21 3.71; Si 0.66 -3.74 0.43; O -3.85 0.19 -0.53"}}, "barrier_to_diffusion_eV": {"r²SCAN+rVV10": 0.94, "rev-vdW-DF2": 1.05, "PBE0-D3(BJ)": 1.03, "r²SCAN": 1.0}, "the_step_across_that_top_in_r²SCAN+rVV10": {"gas's_move_Å": 6.3, "film's_largest_move_Å": 2.0, "smallest_ring_found_that_the_gas_passes_through": "Si₁₁O₁₁", "larger_ring_found_around_the_gas_at_the_top": "Si₁₂O₁₂", "top_above_the_minima_on_its_two_sides,_at_the_relaxations'_settings_eV": [0.8, 0.56]}}, "cell 5": {"search": "The potential tried 73 windows and relaxed 30 hops among 47 sites, in 20,699 force calls. The path repeats after 12.0 Å. DFT was run at 2 of its 9 tops, and at 2 of rival paths.", "highest_top": {"energy_above_the_free_gas_eV": {"r²SCAN+rVV10": 0.77, "rev-vdW-DF2": 0.93, "PBE0-D3(BJ)": 0.78, "r²SCAN": 1.03}, "r²SCAN+rVV10": {"it_is": "a converged saddle", "zero-point_energy_above_the_free_gas's_eV": 0.01, "gas's_wavenumbers_per_cm": [80, 130], "nearest_contacts_Å": "Kr···H 2.64, Kr···H 2.84, Kr···H 2.95, Kr···O 2.96, Kr···H 3.02, Kr···O 3.03", "gas's_Bader_charge": 0.01, "from_its_centre_to_the_untouched_film's_nearest_atom_Å": 1.21, "film's_largest_move_Å": "H 1.69", "film's_strain_energy_eV": 0.6, "film's_bonds_changed": "none", "film's_atoms_within_4_Å_of_that_centre": "H -0.62 2.02 1.59; H 0.48 1.05 2.60; H 2.02 -2.00 0.77; O 1.07 -0.98 -2.58; H 0.47 -2.83 0.94; O 1.84 1.48 -1.90; C -0.49 1.55 2.56; O -1.17 -2.13 -1.91; H -3.01 0.30 -0.75; O -2.16 -0.84 2.13; C 1.54 -2.98 0.80; Si 1.53 0.46 -3.11; Si -1.92 0.50 2.99; Si 0.19 -2.35 -2.72; H 3.49 -0.78 -0.62; Si -2.70 -2.04 -1.40; O -2.73 -2.53 0.15; C -3.37 -0.34 -1.56; H -3.08 0.11 -2.51"}}, "barrier_to_diffusion_eV": {"r²SCAN+rVV10": 1.02, "rev-vdW-DF2": 1.17, "PBE0-D3(BJ)": 1.03, "r²SCAN": 1.07}, "the_step_across_that_top_in_r²SCAN+rVV10": {"gas's_move_Å": 7.6, "film's_largest_move_Å": 2.3, "smallest_ring_found_that_the_gas_passes_through": "Si₁₁O₁₁", "top_above_the_minima_on_its_two_sides,_at_the_relaxations'_settings_eV": [0.29, 1.04]}}}, "run_times": ["r²SCAN+rVV10 relaxation and vibrations of the free gas, in VASP (1 atoms): 47 s on 16 vCPUs (AMD EPYC).", "single points in r²SCAN+rVV10, then rev-vdW-DF2, then r²SCAN, then PBE0-D3(BJ), in VASP, 16 runs (1 to 126 atoms): 177 to 2,076 s each on 16 vCPUs (AMD EPYC, Intel Xeon).", "r²SCAN+rVV10 relaxation of the film alone, in VASP, 10 runs (125 atoms): 247 to 1,002 s each on 16 vCPUs (AMD EPYC, Intel Xeon).", "the search for sites and paths with the learned potential PET-MAD-S 1.6, 5 runs (126 atoms): 2,366 to 5,123 s each on 16 vCPUs (AMD EPYC).", "r²SCAN+rVV10 relaxation of the gas at a site, in VASP, 19 runs (126 atoms): 147 to 684 s each on 16 vCPUs (AMD EPYC, Intel Xeon).", "r²SCAN+rVV10 search for the saddle at a top, in VASP, 29 runs (126 atoms): 328 to 2,656 s each on 16 vCPUs (AMD EPYC, Intel Xeon).", "r²SCAN+rVV10 relaxations from both sides of the highest top, in VASP, 5 runs (126 atoms): 1,376 to 2,273 s each on 16 vCPUs (AMD EPYC, Intel Xeon).", "single points in r²SCAN+rVV10, in VASP, 10 runs (125 atoms): 216 to 521 s each on 16 vCPUs (AMD EPYC, Intel Xeon).", "r²SCAN+rVV10 vibrations of the gas in the held film, in VASP, 10 runs (126 atoms): 371 to 751 s each on 16 vCPUs (AMD EPYC, Intel Xeon)."]}